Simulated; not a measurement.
{"formula": "Ni3Sn2V(PO4)6", "space_group": "R3", "property": "magnetic ground state among collinear orders", "method": {"name": "r²SCAN+U (U = 2.4 eV on Ni and 1 eV on V)", "program": "dft", "known_error": "On oxides and halides with a U in our tests, it told rightly whether a magnet has a net moment or is an antiferromagnet in 158 of 184, missed measured ordered moments by 0.3 μB on average, and gave an order to 10 of 11 that really have none. Its competing phases and elements may have used any of our builds. Put on one zero, their energies agreed within 0.13 meV per atom in nine of ten, but about one magnetic run in fifty ended in another state."}, "notes": ["The moments are spins alone, and a site's is that within a sphere whose radius is about 0.4 of its atom's shortest bond.", "A label such as Ni1 counts that element's sites, in the structure's order.", "The values with spin–orbit coupling rest on a further run, with no atom moved and the spins started along c. All the others leave it out.", "In our tests on oxides, the gap in r²SCAN with a U missed measured ones by 0.5 eV on average, and was about as often too wide as too narrow."], "caution": "Some of these results are doubtful; see the notes after them.", "structure": {"cell": {"a": 8.607, "c": 20.21}, "sites": [["Ni", "3a", 0, 0, 0], ["Ni", "3a", 0, 0, 0.2052], ["Ni", "3a", 0, 0, 0.4983], ["Sn", "3a", 0, 0, 0.3544], ["Sn", "3a", 0, 0, 0.8533], ["V", "3a", 0, 0, 0.7033], ["P", "9b", -0.0011, 0.7035, 0.1017], ["P", "9b", 0.0378, 0.3696, 0.2672], ["O", "9b", -0.0042, 0.7891, 0.1654], ["O", "9b", 0.0043, 0.8357, 0.7756], ["O", "9b", 0.0144, 0.1977, 0.6626], ["O", "9b", 0.0136, 0.1817, 0.2835], ["O", "9b", 0.1339, 0.6793, 0.7058], ["O", "9b", 0.1374, 0.4539, 0.2058], ["O", "9b", 0.1606, 0.6687, 0.092], ["O", "9b", 0.1636, 0.4888, 0.5918]], "relaxed_in": "r²SCAN+U (U = 2.4 eV on Ni and 1 eV on V)", "starting_structure": "a calculated one from the Materials Project"}, "values": {"magnetic_order": "ferrimagnetic", "kind_of_order_is_decided_in_this_method": true, "net_moment_μB_per_formula_unit": 3.0, "magnetisation_T": 0.081, "site_moments_μB": {"Ni1": 1.71, "Ni2": 1.72, "Ni3": -1.71, "V": 0.82}, "with_spin_orbit": {"sizes_of_spin_moments_μB": {"Ni": 1.71, "V": 0.82}, "net_spin_moment_μB_per_formula_unit": 3.0}, "without_it_on_the_same_k_points": {"sizes_of_spin_moments_μB": {"Ni": 1.71, "V": 0.82}, "net_spin_moment_μB_per_formula_unit": 3.0}, "list_of_orders": [{"order": "the ground state's order (spins opposed in all of the Ni3–V pairs at 4.14 Å, none of the Ni1–Ni2 pairs at 4.15 Å and none of the Ni1–V pairs at 5.02 Å)", "energy_meV_per_magnetic_atom": -2.9}, {"order": "spins opposed in none of the Ni3–V pairs at 4.14 Å, all of the Ni1–Ni2 pairs at 4.15 Å and all of the Ni1–V pairs at 5.02 Å", "energy_meV_per_magnetic_atom": -2.4}, {"order": "spins opposed in all of the Ni3–V pairs at 4.14 Å, all of the Ni1–Ni2 pairs at 4.15 Å and none of the Ni1–V pairs at 5.02 Å", "energy_meV_per_magnetic_atom": -2.2}, {"order": "parallel spins", "energy_meV_per_magnetic_atom": 0}, {"order": "Ni opposed to V (spins opposed in all of the Ni3–V pairs at 4.14 Å, none of the Ni1–Ni2 pairs at 4.15 Å and all of the Ni1–V pairs at 5.02 Å)", "energy_meV_per_magnetic_atom": 0.7}]}, "ground_state": {"method": "r²SCAN+U", "program": "dft", "energy_above_hull_meV_per_atom": 107}, "notes_on_the_results": {"notes": ["By their coarse meshes of k-points, the list's energies can be several meV off.", "Spins are opposed in all of the Ni3–V pairs at 4.14 Å and in none of the Ni1–Ni2 pairs at 4.15 Å.", "This is the lowest state found from 34 collinear starts. The list's distances and energies, per Ni or V atom, are from rougher runs with fewer k-points, on the structure relaxed from parallel spins. With the full k-points, and relaxed only where that promised a gain, this state lies 2.9 meV per Ni or V atom below parallel spins. Relaxing this order promised next to no gain, so its structure is the one to which the parallel start relaxed. The list leaves out further states, from −1.7 up.", "The electrons with a U may settle in several states, and this is the lowest that a search found in this cell."]}}